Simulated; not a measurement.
{"property": "hyperfine couplings of a paramagnetic defect, as ESR and ENDOR would see them", "host": "tetragonal SrTiO₃", "formula": "SrTiO3", "defect": "Al on a site of Ti next to an interstitial H", "symbol": "Al_Ti–H_i", "charge": 1, "spin_S": "1/2", "method": "Every coupling is calculated by DFT, and not measured, in the plane-wave PAW program VASP 6.6.1 (a patched build), with the tensors as in Szász, Hornos, Marsman and Gali (Phys. Rev. B 88, 075202). Each is under its method's name: the screened hybrid HSE06; DD-PBE0, an unscreened hybrid with a share of 1/ε∞ = 0.177 of exact exchange (with ε∞ from r²SCAN in our DFT code); the meta-GGA r²SCAN; or the GGA PBEsol. With less exact exchange a trapped carrier tends to spread further. The cell has 130 sites, on r²SCAN's lattice from our DFT code, with the Γ point alone, a cutoff of 400 eV and the PAW files Al_GW, H, O, Sr_sv_GW and Ti_sv. The starting structure and the spin came from an earlier search over sites, shapes and spins, in r²SCAN and HSE06 in our DFT code. HSE06 relaxed it at that spin, aiming at forces under 0.05 eV/Å. Each method was then made self-consistent at that one structure and spin, from HSE06's orbitals. The contact term includes VASP's perturbative term for the core's polarisation at O and Ti, which VASP finds with a GGA's potential in every method. It leaves out the frozen core's polarisation at Al and Sr. The calculation is scalar-relativistic, with no spin–orbit coupling, and so has no g shift and no orbital term. It has no vibrations either. Nuclear spins, moments and abundances are from EasySpin's table, after Stone (IAEA INDC(NDS)-0658 and 0650).", "lab_check": "For nuclei other than transition-metal guests' own, the method passed its check against 73 measured couplings of 45 centres: HSE06's median error in a coupling's size was 7%, with 65 within 30%. DD-PBE0's was 7%, r²SCAN's 10% and PBEsol's 19%. HSE06's median error in 16 measured quadrupole couplings' sizes was 8%, and 58 of 71 centres had the point group of their source's model. Signs weren't checked, and many of the measured values were read from abstracts or from others' tables. Another 8 measured centres have no finished calculation.", "known_error": "In tests in HSE06 on a few centres, the largest coupling of the atom with the most spin changed by up to 7% in a cell twice as large (5 centres, in SiC, AlN, Si₃N₄ and HfO₂), by up to 3% with a higher cutoff and finer grids (9 centres), and by under 1% when relaxed further (10). In the first two of those tests, weaker couplings changed by up to 11% and 6%. All of those were at the Γ point. For five more centres in smaller cells of InGaZnO₄, In₂O₃ and ZnO, three of them at a mean-value point, the higher cutoff and finer grids changed none by over 4%. In narrower gaps the spin reaches further, and the errors are larger: for Se⁺ in Si, in PBEsol, 512 sites on a mesh changed the nearest Si's coupling by about 20%, and a weaker one by over a factor of two. Each PAW file was tested on a few small radicals or free ions, against all-electron X2C in PySCF in the same functional, with the coupling's operator by our own code. Each isotope below has VASP's error in a for the worst test with s-like spin, and for the worst with pure p or d spin, whose a comes from polarisation alone, where there was such a test. Those errors are percentages of the all-electron HSE06 value, and a positive one lies on the side away from zero. With p or d spin, much of r²SCAN's and PBEsol's difference from HSE06 in a is this error in the core's treatment, so b and the atoms' spins compare the functionals more fairly. The field gradients weren't tested in that way. Quadrupole couplings of B, Zn, Ga, Ge and In may be somewhat off. Searching 61 defects again, with three times the random moves, found a lower state at 7 of their 183 stable charges (4%).", "definitions": "Couplings are for H = S·A·I, with the state's whole spin S, and include the sign of the isotope's magnetic moment. The isotropic part a is the contact term. The axial part b is half of the dipolar principal value of largest size, so an axial tensor has a + 2b along its axis and a − b across it. At g = 2, 28.0 MHz splits a line by 1 mT. Vzz is the electric field gradient's principal value of largest size, and η is |Vxx − Vyy|/|Vzz|. In the methods other than HSE06, b and Vzz are from the principal values whose axes lie nearest to HSE06's. An atom's spin is the net spin, in electrons, of all the space that is nearer to it than to any other atom, so a vacancy's is shared among its neighbours. The parts by angular momentum are those within its PAW sphere, which misses much of a diffuse orbital and can take in some of a neighbour's. Places are in Å from the defect's middle. They and the axes are in the Cartesian frame of the primitive cell below. A small v is a vacancy.", "notes": ["A list of an atom's neighbours stops at twelve, so more can lie within its range of lengths.", "The quadrupole coupling of Al may be somewhat too small, through its PAW file.", "In the search for starts, HSE06's perfect cell of this host gained energy by distorting, so some of the distortion here may be the host's own."], "structure_in_HSE06": {"in_words": "One Al lies on a 6-fold site of Ti, with 6 O at 1.85 to 2.06 Å and 1 H at 2.06 Å. One H lies between the sites, with 1 O at 0.97 Å. Those two atoms are 2.06 Å apart.", "atoms_as_element_x_y_z_spin": ["Al 0.35 -0.27 -0.93 -0.01", "H -0.35 0.27 0.93 0.00", "O 0.40 -0.32 1.13 0.00", "O -1.10 0.91 -0.60 0.42", "O 1.61 -1.62 -0.92 0.01", "O 0.23 -0.16 -2.77 0.00", "O 1.62 1.12 -0.82 0.01", "O -1.11 -1.46 -0.80 0.52", "O -1.12 1.11 2.95 0.00", "Sr -2.71 -0.27 1.24 0.00", "Ti 0.17 -0.25 3.27 0.00", "Sr 0.23 2.64 1.26 0.00", "O -1.11 -1.62 3.12 0.00", "O 1.62 1.17 3.15 0.00", "Sr 2.99 -0.24 -2.73 0.00", "O -2.56 2.59 1.15 0.00", "Sr 0.19 -3.02 -2.73 0.00", "Sr 0.18 -2.99 1.23 0.00", "Sr 0.21 2.52 -2.72 0.00", "Sr 2.97 -0.23 1.23 0.00", "Sr -2.56 -0.25 -2.69 -0.01", "O 1.64 -1.58 3.20 0.00", "Ti -2.61 2.53 -0.71 -0.01", "Ti 0.18 -0.25 -4.64 0.00", "Ti 2.91 -2.98 -0.72 0.00"]}, "spin_on_all_atoms_by_element": {"HSE06": {"Al": -0.01, "H": -0.01, "O": 1.05, "Sr": -0.01, "Ti": -0.02}, "DD-PBE0": {"Al": -0.01, "H": 0.0, "O": 1.05, "Sr": -0.01, "Ti": -0.02}, "r²SCAN": {"Al": -0.01, "H": 0.0, "O": 1.05, "Sr": -0.01, "Ti": -0.03}, "PBEsol": {"Al": -0.01, "H": 0.0, "O": 1.05, "Sr": -0.01, "Ti": -0.03}}, "isotopes": {"²⁷Al": {"I": "5/2", "γ/2π_MHz/T": 11.103, "Q_barn": 0.1466, "natural_abundance_percent": 100.0, "tests_on_radicals": {"with s-like spin": {"all_electron_a_in_HSE06_MHz": 640, "VASP's_error_percent": {"HSE06": -1, "r²SCAN": -5, "PBEsol": 0}}, "with pure p spin": {"all_electron_a_in_HSE06_MHz": -118, "VASP's_error_percent": {"HSE06": 4, "r²SCAN": 11, "PBEsol": -4}}, "VASP's_error_in_b_in_HSE06_percent": 0}}, "¹H": {"I": "1/2", "γ/2π_MHz/T": 42.577, "natural_abundance_percent": 99.9885, "tests_on_radicals": {"with s-like spin": {"all_electron_a_in_HSE06_MHz": 1440, "VASP's_error_percent": {"HSE06": 0, "r²SCAN": 1, "PBEsol": 0}}}}, "¹⁷O": {"I": "5/2", "γ/2π_MHz/T": -5.774, "Q_barn": -0.0256, "natural_abundance_percent": 0.038, "tests_on_radicals": {"with s-like spin": {"all_electron_a_in_HSE06_MHz": -275, "VASP's_error_percent": {"HSE06": 3, "r²SCAN": 15, "PBEsol": 6}}, "with pure p spin": {"all_electron_a_in_HSE06_MHz": -58.8, "VASP's_error_percent": {"HSE06": 5, "r²SCAN": 69, "PBEsol": 19}}, "VASP's_error_in_b_in_HSE06_percent": 2}}, "⁸⁷Sr": {"I": "9/2", "γ/2π_MHz/T": -1.851, "Q_barn": 0.305, "natural_abundance_percent": 7.0, "tests_on_radicals": {"with s-like spin": {"all_electron_a_in_HSE06_MHz": -405, "VASP's_error_percent": {"HSE06": -2, "r²SCAN": 24, "PBEsol": -1}}, "VASP's_error_in_b_in_HSE06_percent": 8}}, "⁴⁷Ti": {"I": "5/2", "γ/2π_MHz/T": -2.404, "Q_barn": 0.302, "natural_abundance_percent": 7.44, "tests_on_radicals": {"with pure d spin": {"all_electron_a_in_HSE06_MHz": 54.8, "VASP's_error_percent": {"HSE06": 21, "r²SCAN": -7}}, "with s-like spin": {"all_electron_a_in_HSE06_MHz": -40.1, "VASP's_error_percent": {"HSE06": -18, "r²SCAN": 28, "PBEsol": -20}}, "VASP's_error_in_b_in_HSE06_percent": 6}}}, "about_the_shells": "No symmetry was imposed on the runs. The approximate point group has those of the crystal's operations that keep the nearby atoms within 0.07 Å (0.2 Å in a flexible network, if its bonds match), and the main spins and their couplings within 15%, in HSE06 or on a mesh if one was run. Spins and tensors are averaged over it, since the supercell and its k-point often have less symmetry than the defect. Where they split like nuclei by more than that, the group found is too low. A shell is the nuclei of one element that lie about as far from the defect's middle and whose principal values match within about 5% of the largest, by symmetry or by chance. Its values are their mean, and its place, neighbours and axis are those of one of them. Only the defect's own atoms, those with the most spin and the most strongly coupled are given, and none that lies nearly as close to the defect's image in the next cell. The values are for one frozen structure, whose spin can be gathered on fewer atoms than ESR finds. A real centre that hops or tunnels between like distortions shows their average, and one on another of the host's sites may differ.", "approximate_point_group": "C1", "shells": [{"nucleus": "²⁷Al", "count": 1, "role": "the defect's own", "place_Å": "0.35 -0.27 -0.93", "from_the_nearest_atom_with_the_most_spin_Å": 1.89, "neighbours": "6 O at 1.85 to 2.06 Å and 1 H at 2.06 Å", "spin_on_each_atom": {"HSE06": -0.011, "DD-PBE0": -0.01, "r²SCAN": -0.01, "PBEsol": -0.007}, "spin_in_its_sphere_in_HSE06": {"s": -0.003, "p": -0.005, "d": -0.003}, "isotropic_a_MHz": {"HSE06": -26.1, "DD-PBE0": -23.9, "r²SCAN": -22.4, "PBEsol": -19.0}, "axial_b_MHz": {"HSE06": -0.53, "DD-PBE0": -0.58, "r²SCAN": -0.51, "PBEsol": -0.62}, "principal_values_in_HSE06_MHz": [-27.2, -25.9, -25.3], "axis_of_b_in_HSE06": "0.09 -0.08 0.99", "quadrupole_coupling_eQVzz/h_MHz": {"HSE06": 4.74, "DD-PBE0": 4.72, "r²SCAN": 4.65, "PBEsol": 4.72}, "η_in_HSE06": 0.51}, {"nucleus": "¹H", "count": 1, "role": "the defect's own", "place_Å": "-0.35 0.27 0.93", "from_the_nearest_atom_with_the_most_spin_Å": 2.55, "neighbours": "1 O at 0.97 Å and 2 Sr at 2.44 to 2.46 Å", "spin_on_each_atom": {"HSE06": -0.005, "DD-PBE0": -0.004, "r²SCAN": -0.004, "PBEsol": -0.003}, "isotropic_a_MHz": {"HSE06": 0.82, "DD-PBE0": 0.62, "r²SCAN": 0.6, "PBEsol": 0.14}, "axial_b_MHz": {"HSE06": 4.58, "DD-PBE0": 4.48, "r²SCAN": 4.22, "PBEsol": 3.7}, "principal_values_in_HSE06_MHz": [9.97, -6.42, -1.09], "axis_of_b_in_HSE06": "0.42 -0.06 0.90"}, {"nucleus": "¹⁷O", "count": 1, "role": "the one with the most spin in HSE06", "place_Å": "-1.11 -1.46 -0.80", "neighbours": "1 Al at 1.89 Å, 1 Ti at 2.17 Å and 2 Sr at 2.67 to 2.81 Å", "spin_on_each_atom": {"HSE06": 0.52, "DD-PBE0": 0.496, "r²SCAN": 0.464, "PBEsol": 0.396}, "spin_in_its_sphere_in_HSE06": {"s": 0.01, "p": 0.437}, "isotropic_a_MHz": {"HSE06": -47.1, "DD-PBE0": -39.7, "r²SCAN": -66.9, "PBEsol": -24.7}, "core's_part_of_a_in_HSE06_MHz": 69.9, "axial_b_MHz": {"HSE06": -81.4, "DD-PBE0": -77.4, "r²SCAN": -72.4, "PBEsol": -59.6}, "principal_values_in_HSE06_MHz": [-210, 34.6, 34.0], "axis_of_b_in_HSE06": "-0.40 0.91 0.13", "quadrupole_coupling_eQVzz/h_MHz": {"HSE06": -9.09, "DD-PBE0": -8.54, "r²SCAN": -7.75, "PBEsol": -6.18}, "η_in_HSE06": 0.39}, {"nucleus": "¹⁷O", "count": 1, "place_Å": "-1.10 0.91 -0.60", "from_the_nearest_atom_with_the_most_spin_Å": 2.37, "neighbours": "1 H at 1.82 Å, 1 Al at 1.89 Å, 1 Ti at 2.22 Å and 3 Sr at 2.71 to 2.86 Å", "spin_on_each_atom": {"HSE06": 0.418, "DD-PBE0": 0.412, "r²SCAN": 0.39, "PBEsol": 0.346}, "spin_in_its_sphere_in_HSE06": {"s": 0.009, "p": 0.354}, "isotropic_a_MHz": {"HSE06": -44.9, "DD-PBE0": -38.0, "r²SCAN": -59.9, "PBEsol": -24.4}, "core's_part_of_a_in_HSE06_MHz": 57.1, "axial_b_MHz": {"HSE06": -66.0, "DD-PBE0": -64.7, "r²SCAN": -61.1, "PBEsol": -52.1}, "principal_values_in_HSE06_MHz": [-177, 21.6, 20.6], "axis_of_b_in_HSE06": "0.38 0.92 0.08", "quadrupole_coupling_eQVzz/h_MHz": {"HSE06": -6.68, "DD-PBE0": -6.46, "r²SCAN": -5.87, "PBEsol": -4.74}, "η_in_HSE06": 0.28}, {"nucleus": "¹⁷O", "count": 1, "place_Å": "-1.06 -4.26 -0.74", "from_the_nearest_atom_with_the_most_spin_Å": 2.8, "neighbours": "2 Ti at 1.93 to 2.00 Å and 2 Sr at 2.65 to 2.66 Å", "spin_on_each_atom": {"HSE06": 0.034, "DD-PBE0": 0.039, "r²SCAN": 0.046, "PBEsol": 0.054}, "spin_in_its_sphere_in_HSE06": {"s": 0.001, "p": 0.031}, "isotropic_a_MHz": {"HSE06": -7.05, "DD-PBE0": -6.53, "r²SCAN": -9.57, "PBEsol": -5.2}, "core's_part_of_a_in_HSE06_MHz": 5.14, "axial_b_MHz": {"HSE06": -5.99, "DD-PBE0": -6.57, "r²SCAN": -7.74, "PBEsol": -8.45}, "principal_values_in_HSE06_MHz": [-19.0, -1.08, -1.04], "axis_of_b_in_HSE06": "0.36 0.93 -0.03", "quadrupole_coupling_eQVzz/h_MHz": {"HSE06": -1.35, "DD-PBE0": -1.24, "r²SCAN": -1.16, "PBEsol": -0.95}, "η_in_HSE06": 0.61}, {"nucleus": "¹⁷O", "count": 1, "place_Å": "-1.07 3.79 -0.80", "from_the_nearest_atom_with_the_most_spin_Å": 5.25, "neighbours": "2 Ti at 1.94 to 1.99 Å and 3 Sr at 2.63 to 2.85 Å", "spin_on_each_atom": {"HSE06": 0.021, "DD-PBE0": 0.025, "r²SCAN": 0.031, "PBEsol": 0.038}, "spin_in_its_sphere_in_HSE06": {"s": 0.001, "p": 0.02}, "isotropic_a_MHz": {"HSE06": -3.99, "DD-PBE0": -3.76, "r²SCAN": -5.95, "PBEsol": -3.04}, "core's_part_of_a_in_HSE06_MHz": 3.23, "axial_b_MHz": {"HSE06": -3.79, "DD-PBE0": -4.29, "r²SCAN": -5.2, "PBEsol": -5.9}, "principal_values_in_HSE06_MHz": [-11.6, -0.22, -0.19], "axis_of_b_in_HSE06": "-0.39 0.92 -0.05", "quadrupole_coupling_eQVzz/h_MHz": {"HSE06": -1.31, "DD-PBE0": -1.2, "r²SCAN": -1.1, "PBEsol": -0.86}, "η_in_HSE06": 0.69}, {"nucleus": "⁸⁷Sr", "count": 1, "place_Å": "-2.71 -0.27 1.24", "from_the_nearest_atom_with_the_most_spin_Å": 2.85, "neighbours": "1 H at 2.44 Å and 11 O at 2.54 to 2.87 Å", "spin_on_each_atom": {"HSE06": -0.005, "DD-PBE0": -0.004, "r²SCAN": -0.004, "PBEsol": -0.002}, "spin_in_its_sphere_in_HSE06": {"s": -0.003, "p": -0.001, "d": -0.003}, "isotropic_a_MHz": {"HSE06": 4.97, "DD-PBE0": 4.38, "r²SCAN": 5.04, "PBEsol": 2.83}, "axial_b_MHz": {"HSE06": 0.38, "DD-PBE0": 0.32, "r²SCAN": 0.29, "PBEsol": 0.17}, "principal_values_in_HSE06_MHz": [5.72, 4.79, 4.41], "axis_of_b_in_HSE06": "-0.63 0.01 0.78", "quadrupole_coupling_eQVzz/h_MHz": {"HSE06": 13.0, "DD-PBE0": 12.9, "r²SCAN": 13.5, "PBEsol": 13.7}, "η_in_HSE06": 0.98}, {"nucleus": "⁴⁷Ti", "count": 1, "place_Å": "-2.62 -3.01 -0.72", "from_the_nearest_atom_with_the_most_spin_Å": 2.17, "neighbours": "6 O at 1.84 to 2.17 Å", "spin_on_each_atom": {"HSE06": -0.009, "DD-PBE0": -0.008, "r²SCAN": -0.01, "PBEsol": -0.008}, "spin_in_its_sphere_in_HSE06": {"d": -0.009}, "isotropic_a_MHz": {"HSE06": 0.93, "DD-PBE0": 0.84, "r²SCAN": 1.5, "PBEsol": 0.76}, "core's_part_of_a_in_HSE06_MHz": -0.44, "axial_b_MHz": {"HSE06": -0.32, "DD-PBE0": -0.31, "r²SCAN": -0.24, "PBEsol": -0.23}, "principal_values_in_HSE06_MHz": [1.35, 1.14, 0.3], "axis_of_b_in_HSE06": "0.69 0.73 0.00", "quadrupole_coupling_eQVzz/h_MHz": {"HSE06": 18.9, "DD-PBE0": 18.0, "r²SCAN": 17.3, "PBEsol": 14.3}, "η_in_HSE06": 0.45}], "agreement_between_methods": {"about": "Each is against HSE06. The overlap is 1 − Σ|s − s′|/Σ(|s| + |s′|) over all atoms, and is 1 where their spins are the same. The counts and the mean are over the shells above that have a principal value of 5 MHz or more in HSE06, and the mean is of the changes' sizes, in the principal value whose axis lies nearest to that of HSE06's largest.", "DD-PBE0": {"overlap_of_the_atoms'_spins": 0.97, "shells_with_the_same_sign_of_a": "7 of 7", "same_strongest_shell": true, "mean_change_in_the_largest_principal_value_percent": 7}, "r²SCAN": {"overlap_of_the_atoms'_spins": 0.91, "shells_with_the_same_sign_of_a": "7 of 7", "same_strongest_shell": true, "mean_change_in_the_largest_principal_value_percent": 15}, "PBEsol": {"overlap_of_the_atoms'_spins": 0.81, "shells_with_the_same_sign_of_a": "7 of 7", "same_strongest_shell": true, "mean_change_in_the_largest_principal_value_percent": 28}}, "host_crystal": {"space_group": "I4/mcm", "primitive_cell_Å": ["-5.5178 0.0000 0.0000", "0.0000 -5.5178 0.0000", "2.7589 2.7589 3.9129"], "supercell_matrix": [[-2, 1, 0], [-1, -1, 1], [2, 1, 3]], "nearest_image_Å": 12.3}, "run_times": ["a rough start in PBEsol or PBEsol+U, an HSE06 relaxation, and the couplings in HSE06 and then in the three other methods, in VASP (131 atoms): 12,006 s on 16 vCPUs (AMD EPYC)."]}